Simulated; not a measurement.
{"kind": "the pinning of a ferroelectric domain wall by a point defect", "material": "ZrO₂", "phase": "the polar orthorhombic phase (Pca2₁), with its long axis a, its polar and spacer layers of oxygen stacked along b, and its polar axis c. Its non-polar parent is taken as the cubic fluorite", "condition": "on its own relaxed lattice", "wall": "180° wall on (010), with the tetragonal pattern reversed and the polar layers in register, which is locally Pbca", "domains": "B is A under the operation (a,b,−c) about a cation's site of the cubic fluorite. The tetragonal pattern is the oxygen columns' alternating shift along a.", "route": "As the wall moves, the threefold oxygens pass through the cations' plane, into the next tetrahedron along c. A layer that is half switched shears towards the monoclinic phase, and isn't counted as a form of this wall.", "defect": "Al in place of Zr paired with a vacancy of O, with a charge of +1", "site": "at (0, 0, 0) and (−0.25, −0.25, −0.25) of the non-polar parent's cell. The oxygen's site has 3 cation neighbours in A and 3 in B", "method": "Plane-wave PAW DFT at 0 K, with no applied field and no zero-point energy, in our DFT code, whose builds are named with the runs below. The main method is r²SCAN+rVV10, on whose forces the structures were relaxed. The periodic cell has 168 sites and two walls, and is 35 Å long. Its vectors are held at the clean cell's, midway through a step. The defect repeats every 7.3 Å along the wall, one to 54 Å², and every energy is for that area. A uniform background balances its charge, with no correction. Its images make a charged sheet, whose field can attract a wall that is more polarisable than a domain. One wall was put at 4 places, 5.1 Å apart. At each, the defect began on its own site, wherever the switching had carried that, and its diffusion wasn't searched. Deep in a domain the defect lies 12.0 Å or more from either wall. Each time DFT relaxed it, the learned potential PET-MAD then relaxed 11 shaken copies, and DFT tried the lowest other forms that it found, and those from the wall's other places, if any. PET-MAD also relaxed up to 25 starts each time with one nearby oxygen moved by about 1 Å. DFT tried up to three low forms from those, and any like forms from the other places, short of a hop, which lowered 2 of the 6 structures, by up to 0.04 eV. Switching carries one part of the defect along, and a wall that leaves it behind wasn't calculated. A wall's stated distance leaves out any slide or lean of under a fifth of a step. At its lowest place, the host's moves and any empty site count from a clean cell whose wall lies only about there, which can shift them by 0.1 Å or more. A climbing elastic band joins each place to the next. It began on the clean wall's path, and on another too where PET-MAD found a lower one from other orders of the moving rows. The values in r²SCAN, PBEsol, LDA and HSE06 are single points on the main method's structures, stretched to each one's own lattice, which tend to agree better than separate relaxations would. Our DFT code's energies are on a shifted 2×2×1 k-mesh, at a cutoff of 540 eV (510 in HSE06). Its search for lower electronic states was on for each of those points, which were closed shells, without spin.", "numerical_checks": "For 55 cases in AlN, GaN and ZnO, a cell of 1.5 or 2 times the area, with longer columns, changed 54 bindings by 0.012 eV on average (7% of their mean size, and 0.15 eV at most, though some under 0.04 eV rose by half or more), and one by 0.22 eV, or 46% (GaN's N vacancy with a charge of +3, which took another form in the wider cell). But the barrier through the defect, less the clean wall's, fell in 46 of the 47 that have one, on average by about 100% of its mean size, and in nine enough to change its sign. For three defects in PbTiO₃, at 2.25 times the area, those two changes were 27% and 87%. For six at HfO₂'s Pbca wall, at twice the area, they were 7% and 104%, and for a charged vacancy the second changed sign. At another of HfO₂'s (010) walls three bindings fell by 8 to 38%, most for a charged vacancy that had held the wall partway through a step. So barriers, and such bindings, hold only for the cell that is named. Other walls of fluorites, and the niobates, hadn't been compared so. In 16 cases VASP's bindings on the same structures differed by 4% on average. Three times as many shaken copies changed none of 15 defects in AlN, HfO₂ and PbTiO₃ by over 1 meV, but shakes can miss a lower form altogether. Only fluorites can have had such starts, and the method says if they did. ", "series": ["The 180° wall on (010), with the tetragonal pattern reversed and the polar layers in register, which is locally Pbca, moving so that the threefold oxygens pass through the cations' plane, into the next tetrahedron along c, in ZrO₂, on its own relaxed lattice, with a defect at (0, 0, 0) and (−0.25, −0.25, −0.25) of the non-polar parent's cell, in a supercell of 168 sites, changing the defect", "The 180° wall on (010), with the tetragonal pattern reversed and the polar layers in register, which is locally Pbca, moving so that the threefold oxygens pass through the cations' plane, into the next tetrahedron along c, with Al in place of a cation paired with a vacancy of O, with a charge of +1, at (0, 0, 0) and (−0.25, −0.25, −0.25) of the non-polar parent's cell, in a supercell of 168 sites, changing the crystal"], "lab_check": "No measured wall energy, barrier or binding energy was found for HfO₂ or ZrO₂, so these values are unchecked. Of the first twelve 180° walls calculated in Hf₀.₅Zr₀.₅O₂, the main method's lowest is the one that is locally Pbca, which is the one that has been imaged (PMC8814215). That is a weak test, since earlier calculations agree. A preprint's line scans find more La at two of HfO₂'s walls than in the domains (arXiv:2603.15041), and our mark, set beforehand, was that La paired with a vacancy binds by over 0.05 eV at more than half of the walls. It does so at four of the six that were calculated, one of them by only 0.07 eV, and the other two give no binding, since the vacancy hops. That too is weak, as it tests only a sign, and our rule for telling a hop was settled after those runs.", "doubts": ["Some of these results are doubtful; see the notes after them."], "frame": "The wall lies in the xy plane, with the domain A above it and B below, and a step moves it upwards, so that B grows. From the non-polar parent, A's cations are shifted against its anions towards +x, and B's towards −x, and at a 90° wall both towards +z as well. A row is a line of atoms along x.", "meanings": "The binding energy is how far the lowest of the wall's places lies below the defect deep in the domain that it prefers. It's about zero or negative for a defect that repels the wall. It's counted from the named site, and another may be far lower even in a domain. The highest climb is the largest rise from any place to a later one as the wall passes, where steps beyond those calculated are taken to have the clean barrier.", "binding_energy_eV": {"r²SCAN+rVV10": -0.083, "r²SCAN": -0.084, "PBEsol": -0.072, "LDA": -0.072, "HSE06": -0.083}, "energy_deep_in_B_less_that_deep_in_A_eV": {"r²SCAN+rVV10": 0.408, "r²SCAN": 0.383, "PBEsol": 0.313, "LDA": 0.335, "HSE06": 0.365}, "clean_wall's_barrier_eV": {"r²SCAN+rVV10": 0.656, "r²SCAN": 0.688, "PBEsol": 0.65, "LDA": 0.69, "HSE06": 0.768}, "barrier_of_the_step_through_the_defect_upwards_and_downwards_eV": {"r²SCAN+rVV10": [0.544, 0.664], "r²SCAN": [0.453, 0.591], "PBEsol": [0.424, 0.584], "LDA": [0.615, 0.732], "HSE06": [0.46, 0.575]}, "highest_climb_to_pass_the_defect_upwards_and_downwards_eV": {"r²SCAN+rVV10": [1.405, 1.003], "r²SCAN": [1.437, 1.061], "PBEsol": [1.278, 0.973], "LDA": [1.278, 0.949], "HSE06": [1.489, 1.13]}, "agreement": "The methods agree on the sign of the defect's binding energy to the wall, and span 14% of the largest value. The methods agree on the sign of the barrier of the step through the defect, as the mean of its two directions, less the clean wall's, and span 94% of the largest value. The methods agree on the sign of the highest climb to pass the defect, in the harder direction, less the clean wall's barrier, and span 21% of the largest value.", "as_the_wall_passes": {"states": ["defect deep in A", "wall 8.2 Å below the pair's middle", "top of band 1", "wall 3.2 Å below the pair's middle, in a changed form", "top of band 2", "wall 1.9 Å above the pair's middle, in a changed form", "top of band 3", "wall 6.9 Å above the pair's middle, in a changed form", "defect deep in B, in a changed form"], "energies_eV": {"r²SCAN+rVV10": [0.0, 0.083, 1.405, 0.588, 1.132, 0.468, 1.099, 0.402, 0.408], "r²SCAN": [0.0, 0.084, 1.437, 0.575, 1.028, 0.437, 1.098, 0.376, 0.383], "PBEsol": [0.0, 0.072, 1.278, 0.516, 0.941, 0.357, 0.979, 0.305, 0.313], "LDA": [0.0, 0.072, 1.278, 0.498, 1.113, 0.381, 1.044, 0.328, 0.335], "HSE06": [0.0, 0.083, 1.489, 0.534, 0.993, 0.419, 1.153, 0.358, 0.365]}}, "in_r²SCAN+rVV10": {"clean_wall_energy_mJ_per_m2": -23, "single_domain": {"lattice_Å": {"a": 5.271, "b": 5.06, "c": 5.083}, "change_of_polarisation_as_the_wall_passes_by_Berry_phases_µC_per_cm2": 132.8}, "deep_in_A": {"Al in place of Zr": {"distances_to_the_nearest_counter_ions_Å": [1.83, 1.84, 1.85, 1.86, 2.47, 2.5, 2.73, 3.54], "Bader_charge": 2.59}, "a vacancy of O": {"distances_of_the_nearest_counter_ions_from_the_empty_site_Å": [2.15, 2.26, 2.41, 3.08]}, "from_the_first_part_to_the_second_Å": [-1.81, -1.89, -1.63], "furthest_move_of_a_host_atom": "O, by 0.92 Å"}, "deep_in_B": {"Al in place of Zr": {"distances_to_the_nearest_counter_ions_Å": [1.85, 1.85, 1.86, 1.9, 2.09, 2.95, 3.08, 3.13], "Bader_charge": 2.59}, "a vacancy of O": {"distances_of_the_nearest_counter_ions_from_the_empty_site_Å": [2.13, 2.23, 2.54, 3.29]}, "from_the_first_part_to_the_second_Å": [-3.04, -1.75, -2.07], "furthest_move_of_a_host_atom": "O, by 1.12 Å"}, "at_the_lowest_of_the_wall's_places": {"Al in place of Zr": {"distances_to_the_nearest_counter_ions_Å": [1.83, 1.84, 1.85, 1.86, 2.47, 2.5, 2.74, 3.53], "Bader_charge": 2.59}, "a vacancy of O": {"distances_of_the_nearest_counter_ions_from_the_empty_site_Å": [2.16, 2.27, 2.4, 3.1]}, "from_the_first_part_to_the_second_Å": [-1.82, -1.88, -1.64], "furthest_move_of_a_host_atom": "O, by 0.92 Å"}}, "from_the_last_filled_level_to_the_first_empty_one_on_the_k-mesh_deep_in_A_deep_in_B_and_at_the_lowest_place_eV": {"about": "The charged sheet bends the bands across this cell, which can narrow these by 1 eV or more, and in a squat cell its images can widen them. So they're neither the crystal's gap nor a lone defect's level.", "r²SCAN+rVV10": [4.01, 4.08, 3.97], "HSE06": [5.1, 5.18, 5.05], "with_the_walls_and_no_defect": {"r²SCAN+rVV10": 4.53, "HSE06": 5.66}}, "structure_in_r²SCAN+rVV10": {"about": "The atoms within 3.9 Å of the first-named part of the defect at the lowest of the wall's places, in Å from it.", "atoms": ["Al 0.000 0.000 0.000", "O 0.891 -0.852 -1.357", "O -1.191 0.941 -1.035", "O -1.185 -1.161 0.811", "O 1.197 0.988 1.022", "O 1.403 -1.633 1.205", "O -1.322 1.483 1.524", "O 1.452 1.791 -1.472", "Zr 2.466 -0.124 2.436", "Zr -2.366 2.534 0.107", "Zr -2.484 -0.150 2.418", "Zr 2.469 2.450 0.131", "Zr 0.017 -2.526 2.422", "Zr 2.460 0.083 -2.499", "O 0.681 -0.688 3.399", "Zr -2.533 0.248 -2.493", "Zr 0.124 -2.535 -2.612", "Zr -0.071 2.823 2.540", "O -1.213 -0.998 -3.463", "Zr -2.613 -2.822 0.131", "Zr 2.716 -2.738 0.107", "Zr 0.081 2.856 -2.602"]}, "notes_on_the_results": {"doubts": ["Deep in A the defect shifted 1 of the rows beside it by over a third of a reversal.", "In 4 of the 6 relaxed structures, which are marked below, a host atom lies over 1 Å from its place in the clean cell, so the defect has changed its form there. Any value that rests on them includes that change, which in so narrow a cell can take in a whole layer of oxygen. Such a layer can be half reversed, so the wall's stated distances are then only nominal, a lower form at one place may have been refused as another's, and one step's barrier isn't like for like with other defects'.", "Beside the wall the search also found a form that is 0.24 eV under the lowest place in r²SCAN+rVV10. It isn't counted, since an atom had hopped or too much of the host had moved."]}, "run_times": ["r²SCAN+rVV10 relaxation of the unit cell in our DFT code, with starts or steps proposed by the learned potential PET-MAD, and its Berry phases (12 atoms): 42 s on 8 vCPUs (AMD EPYC).", "r²SCAN+rVV10 relaxations and elastic bands of a clean wall in our DFT code, with starts or steps proposed by the learned potential PET-MAD and a rough term for long-range fields (84 atoms): 971 s on 16 vCPUs (AMD EPYC).", "r²SCAN+rVV10 single points in our DFT code, with a search for lower electronic states, 3 runs (84 to 168 atoms): 196 to 1,528 s each on 16 vCPUs (AMD EPYC, Intel Xeon).", "r²SCAN+rVV10 relaxations and elastic bands of the clean wall in the defect's cell, in our DFT code, with starts or steps proposed by the learned potential PET-MAD (168 atoms): 1,750 s on 16 vCPUs (AMD EPYC).", "r²SCAN+rVV10 relaxations of the defect with the wall at one place, in our DFT code, with starts or steps proposed by the learned potential PET-MAD, 6 runs (167 atoms): 207 to 871 s each on 16 vCPUs (AMD EPYC, Intel Xeon).", "r²SCAN+rVV10 relaxations in our DFT code, where the defect's forms at the wall's places differed, from each other's, 2 runs (167 atoms): 1,868 to 2,168 s each on 16 vCPUs (AMD EPYC, Intel Xeon).", "a search by the learned potential PET-MAD for forms of the defect with one anion moved far, and r²SCAN+rVV10 relaxations in our DFT code of any low ones, 6 runs (167 atoms): 351 to 561 s each on 16 vCPUs (Intel Xeon).", "r²SCAN+rVV10 elastic bands of one step of the wall, in our DFT code, with starts or steps proposed by the learned potential PET-MAD, 3 runs (167 atoms): 1,309 to 2,979 s each on 16 vCPUs (AMD EPYC, Intel Xeon).", "r²SCAN relaxation of the unit cell in our DFT code, with starts or steps proposed by the learned potential PET-MAD, and its Berry phases (12 atoms): 49 s on 8 vCPUs (AMD EPYC).", "r²SCAN single points in our DFT code, with a search for lower electronic states, 2 runs (167 to 168 atoms): 416 to 772 s each on 16 vCPUs (AMD EPYC).", "PBEsol relaxation of the unit cell in our DFT code, with starts or steps proposed by the learned potential PET-MAD, and its Berry phases (12 atoms): 51 s on 8 vCPUs (AMD EPYC).", "PBEsol single points in our DFT code, with a search for lower electronic states, 2 runs (167 to 168 atoms): 202 to 216 s each on 16 vCPUs (AMD EPYC, Intel Xeon).", "LDA relaxation of the unit cell in our DFT code, with starts or steps proposed by the learned potential PET-MAD, and its Berry phases (12 atoms): 42 s on 8 vCPUs (AMD EPYC).", "LDA single points in our DFT code, with a search for lower electronic states, 2 runs (167 to 168 atoms): 222 to 245 s each on 16 vCPUs (AMD EPYC).", "HSE06 relaxation of the unit cell in our DFT code, with starts or steps proposed by the learned potential PET-MAD (12 atoms): 51 s on 8 vCPUs (AMD EPYC).", "HSE06 single points in our DFT code, with a search for lower electronic states (168 atoms): 2,705 s on 16 vCPUs (AMD EPYC).", "HSE06 single points in our DFT code, with a search for lower electronic states (167 atoms): 131 s on one H100."]}